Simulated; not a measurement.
{"formula": "SrBi2Te4", "space_group": "R-3m", "property": "electronic permittivity and Born charges", "method": {"name": "HSE06 perturbation theory, with the ions held, on the structure from r²SCAN+rVV10", "program": "dft", "known_error": "In our tests of HSE06 on 19 crystals without moments, the electronic permittivity was typically 2% from the measured one, and at worst 35% too low."}, "notes": ["The indices and the reflectance, at normal incidence, hold well below the gap and above the vibrations, and the polarisability is by Clausius and Mossotti's relation. A single permittivity is a mean over directions, and the single index and the reflectance follow from the mean electronic permittivity. The principal indices are listed lowest first, and the birefringence is their spread.", "Tensors have x along a and y in the plane of a and b, and a Born tensor is that of the atom at its site's listed position, with a row for each direction of the field. An element's sites are numbered in the structure's order.", "The structure's stability wasn't tested in HSE06.", "The remaining notes are on the crystal's structure and ground state.", "Without spin–orbit coupling, the gap in r²SCAN+rVV10 of a compound of Pb, Bi or Po can be far wider than the real one, as it is in PbTe and Bi₂Te₃.", "With spin–orbit coupling a gap in r²SCAN+rVV10 is usually too narrow, so it needn't be nearer the real one than the gap without."], "caution": "Some of these results are doubtful; see the notes after them.", "values": {"electronic_permittivity": 13.3, "refractive_index": 3.65, "principal_refractive_indices": [3.169, 3.872, 3.872], "birefringence": 0.703, "reflectance_below_the_gap": 0.325, "electronic_polarisability_Å3_per_formula_unit": 48.1, "electronic_permittivity_tensor": [[15.0, 0, 0], [0, 15.0, 0], [0, 0, 10.0]], "born_charges_e": [{"site": "Sr", "mean": 2.79, "tensor": [[2.16, 0, 0], [0, 2.16, 0], [0, 0, 4.05]]}, {"site": "Bi", "mean": 4.95, "tensor": [[6.35, 0, 0], [0, 6.35, 0], [0, 0, 2.16]]}, {"site": "Te1", "mean": -2.44, "tensor": [[-3.41, 0, 0], [0, -3.41, 0], [0, 0, -0.51]]}, {"site": "Te2", "mean": -3.9, "tensor": [[-4.02, 0, 0], [0, -4.02, 0], [0, 0, -3.67]]}]}, "structure": {"cell": {"a": 4.482, "c": 43.178}, "sites": [["Sr", "3a", 0, 0, 0], ["Bi", "6c", 0, 0, 0.4273], ["Te", "6c", 0, 0, 0.1322], ["Te", "6c", 0, 0, 0.2864]], "relaxed_in": "r²SCAN+rVV10", "starting_structure": "a calculated one, made by putting other elements into a structure from the Materials Project or the Crystallography Open Database and relaxing it with the learned potential PET-OMat"}, "ground_state": {"method": "r²SCAN+rVV10", "program": "dft", "energy_above_hull_meV_per_atom": 39, "magnetic_order": "none"}, "notes_on_the_results": {"notes": ["Those differ slightly, which adds to the error of any difference between the runs, and can by itself fail a check.", "The field's first k-mesh was too coarse, so HSE06's response is from a finer one.", "Where the gap without exact exchange is narrow or closed, as it is here, HSE06's electronic permittivity can be far off. In our test on PbS, as HSE06 relaxed it, it was 24% too low.", "Spin–orbit coupling closes the gap in r²SCAN+rVV10, so these values, which leave it out, may be far off."]}, "run_times": {"this_property": ["HSE06 single point (7 atoms, 49 k-points): 17 s on 16 vCPUs (Intel Xeon).", "HSE06 DFPT permittivity and Born charges with their ground state (7 atoms, 49 k-points): 17 min on 32 vCPUs (Intel Xeon).", "r²SCAN DFPT permittivity and Born charges with their ground state (7 atoms, 49 k-points): 5.5 min on 4 vCPUs (Intel Xeon).", "r²SCAN DFPT permittivity and Born charges with their ground state (7 atoms, 98 k-points, 392-point k-mesh for the density and further k-points of its own for the field's response): 3.9 min on 4 vCPUs (Intel Xeon 6975P-C).", "HSE06 DFPT permittivity and Born charges with their ground state (7 atoms, 128 k-points, further k-points of its own for the field's response): 4.3 min on 32 vCPUs (Intel Xeon).", "Together these used 12 vCPU-hours."]}}